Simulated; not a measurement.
{"formula": "Pr(ClO3)3·2H2O", "space_group": "P2_12_12_1", "property": "band gap", "method": {"name": "HSE06, without phonons or spin–orbit coupling", "program": "our DFT code"}, "notes": ["Real 4f levels can lie within the gap, and absorb light below it.", "Coordinates of k are in the reciprocal axes of the conventional cell.", "The remaining notes are on the crystal's structure and ground state.", "Pr is calculated as trivalent, with its 4f electrons held in the core, so their moment and levels are left out. Its PAW file is pslibrary's, regenerated with an added f projector that was set by agreement with VASP.", "Pr's filled 4f level can really lie above the anions' bands, and narrow the gap greatly. Pr₂O₃'s measured optical gap is 3.9 eV (quoted by Boust et al., arXiv:2110.00400), while in our test HSE06 gave 5.3 with Pr's 4f shell frozen."], "values": {"band_gap_eV": 6.97, "gap_type": "direct", "valence_top_at": "Γ", "conduction_bottom_at": "Γ", "least_direct_gap_eV": 6.97}, "structure": {"cell": {"a": 5.771, "b": 12.261, "c": 12.909}, "sites": [["Pr", "4a", 0.2433, 0.0032, 0.2376], ["H", "4a", 0.0617, 0.1278, 0.5508], ["H", "4a", 0.0607, 0.8826, 0.4412], ["H", "4a", 0.1898, 0.0767, 0.9668], ["H", "4a", 0.2114, 0.81, 0.0762], ["Cl", "4a", 0.2194, 0.6961, 0.7672], ["Cl", "4a", 0.2392, 0.6305, 0.3973], ["Cl", "4a", 0.2574, 0.5772, 0.0955], ["O", "4a", 0.0047, 0.3975, 0.6345], ["O", "4a", 0.0193, 0.5643, 0.4128], ["O", "4a", 0.0467, 0.3547, 0.2657], ["O", "4a", 0.0632, 0.6217, 0.7084], ["O", "4a", 0.0809, 0.4556, 0.8757], ["O", "4a", 0.0983, 0.5982, 0.1857], ["O", "4a", 0.2039, 0.1236, 0.5914], ["O", "4a", 0.2028, 0.6626, 0.0179], ["O", "4a", 0.1856, 0.9293, 0.4164], ["O", "4a", 0.2034, 0.32, 0.9974], ["O", "4a", 0.2377, 0.7952, 0.7018]], "relaxed_in": "r²SCAN+rVV10", "starting_structure": "a calculated one from the Materials Project"}, "ground_state": {"method": "r²SCAN+rVV10", "program": "our DFT code", "energy_above_hull_meV_per_atom": 76, "band_gap_eV": 5.7, "magnetic_order_without_4f_moments": "none"}, "notes_on_the_results": {"notes": ["The valence bands are as high at a point near k = (0.33, 0, 0), to within 0.01 eV."], "on_the_method": {"known_error": "In our tests on 19 crystals other than halides to which it gave over 6 eV, HSE06 missed the measured gap, mostly an edge of absorption, by 0.65 eV on average, and was usually too narrow."}}, "run_times": {"this_property": ["Our DFT code, HSE06 single point with band energies (76 atoms, 6 k-points, bands at 7 k-points): 8.0 min on 32 vCPUs (AMD EPYC)."]}}